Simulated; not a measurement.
{"formula": "CoAs3", "space_group": "Im-3", "property": "relaxed structure and ground state", "method": {"name": "OFR2", "program": "VASP 6.6.1", "in_general": "The crystal is relaxed with density functional theory in VASP, a plane-wave PAW code, using OFR2, a meta-GGA functional that takes the density's Laplacian in place of the orbitals' kinetic energy, with spin. DFT starts from a learned potential's guess (PET-MAD or PET-OMat) where that lies near the starting structure, and from the starting structure too where the guess goes far. A few collinear magnetic orders are tried wherever a moment survives, and the relaxation keeps the starting symmetry unless such an order lowers it. All this is at 0 K, for perfectly ordered crystals, without zero-point energy, spin–orbit coupling, a Hubbard U or long-range dispersion forces. VASP gives the energies, forces and stresses, and our own optimiser moves the atoms and the cell, with the stress corrected for the finite cutoff. In our tests 14 of 17 magnets with up to four atoms gave a result, for 4 to 38 core-hours each, and most larger ones hadn't after three hours on 16 CPUs. Its stress missed its energy's slope by enough to move the volumes of elemental H, Mn and Fe by 4 to 5%, and its forces on Zr were noisy by up to 0.08 eV/Å. Two elements that it doesn't take here converged in it to energies that seem too low by over 0.1 eV per atom, and a compound could do the same.", "caveats": ["In our tests this functional took one or more elements, which it isn't run on, to energies that seem too low by over 0.1 eV per atom. A compound could do the same."]}, "structure": {"cell": {"a": 8.165}, "sites": [["Co", "8c", 0.25, 0.25, 0.25], ["As", "24g", 0, 0.1512, 0.3412]], "relaxed_in": "OFR2", "starting_structure": "a measured one from the Crystallography Open Database", "before_relaxation": {"space_group": "Im-3", "cell": {"a": 8.195}, "sites": [["Co", "8c", 0.25, 0.25, 0.25], ["As", "24g", 0, 0.1503, 0.3431]]}}, "values": {"volume_Å3_per_atom": 17.01, "density_g_per_cm3": 6.92, "formation_energy_eV_per_atom": -0.362, "band_gap_eV": 0.13, "least_direct_gap_eV": 0.13, "magnetic_order": "none"}, "measured": ["Measured at an unlisted temperature: a = 8.195 Å (Mandel and Donohue, Acta Crystallographica B 27, 2288, 1971; COD 2106188). The relaxed volume is 1.1% smaller. In the measured cell, the relaxed fractional coordinates put every atom within 0.02 Å of its measured place."], "notes_on_the_results": {"notes": ["Relaxed CoAs₃: space group Im-3, 16 atoms in the primitive cell, 17.01 Å³ per atom, 6.92 g/cm³", "Neighbours: Co has 6 As at 2.32 Å [CoAs₆ octahedron, angles 85 to 95°]. As has 2 Co at 2.32 Å and 2 As at 2.47 and 2.59 Å.", "Formation energy: −0.362 eV per atom, from ferromagnetic hcp Co (space group P6_3/mmc) and grey As (space group R-3m).", "Magnetism: no moments survive from a start with parallel spins.", "Band gap (OFR2): 0.13 eV, direct, at Γ."]}, "run_times": {"this_calculation": ["VASP, OFR2 single point, 3 runs (16 atoms, light settings): from 6.0 min (32 k-points) to 7.3 min (3×3×3 k-mesh, spin-polarised) on 4 vCPUs, summing to 20 min.", "VASP, OFR2 single point, 2 runs (16 atoms): 2.7 min (128 k-points) and 2.9 min (5×5×5 k-mesh) on 16 vCPUs.", "The learned potential PET-OMat, finite-difference Hessian to precondition DFT's relaxation (16 atoms): 9 s on 4 vCPUs (Intel Xeon).", "VASP, OFR2 relaxation (16 atoms, 5×5×5 k-mesh, 3 steps): 6.5 min on 16 vCPUs (Intel Xeon).", "VASP, OFR2 single point with band energies (16 atoms, 5×5×5 k-mesh, bands at 53 k-points): 5.7 min on 16 vCPUs (AMD EPYC).", "Together these used 6.1 vCPU-hours."]}}